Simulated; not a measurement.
{"property": "energy of a planar fault", "host": "GaAs", "host_structure": "zinc-blende", "fault": "coherent twin boundary on (1 1 1)", "condition": "10×10²⁰ free electrons per cm³", "series": ["The coherent twin boundary on (1 1 1) in zinc-blende GaAs, by free carriers"], "definition": "The energy is the excess over the perfect crystal, for each unit of the fault's area. The twin is a rotated one, which keeps the crystal's polarity. The carriers have a uniform background of opposite charge in place of dopants, in the neutral crystal's lattice. The smearing weakens their binding, and a deep level can draw only on the carriers of this short cell.", "method": "r²SCAN, with plane waves and PAW, in a periodic cell of 44 atoms with no vacuum, and two boundaries in its 72 Å. The stacking defines the structure, so none was searched for. The atoms and the cell relaxed along the normal, keeping the threefold symmetry. The plane waves faded out smoothly about a cutoff of 390 eV, with Gaussian smearing of 0.1 eV, and energies are taken to zero width. It was relaxed on 13×13×1 k-points, and its energy is on 25×25×2. The DFT code's search for lower electronic states ran on each final structure, and included magnetic ones. HSE06, PBEsol and LDA repeated it as single points on r²SCAN's structures, at 300, 300 and 300 eV. The structures were scaled by 0.999 for PBEsol and 0.989 for LDA, which brings the pure host to that functional's own volume. HSE06 took the coarser mesh, and its energies add r²SCAN's change from that to the finer one. There is no spin–orbit coupling, and no vibration or temperature. Neighbours are listed out to 2.99 Å, or to 1.22 times the nearest one's distance if that is more.", "known_errors": "Against measured intrinsic, I2 and single Shockley faults in 20 semiconductors, the median error was 10% (6 mJ/m²) in r²SCAN, 11% in HSE06, 18% in PBEsol and 29% in LDA. r²SCAN missed by a factor of 1.7 to 4.6 in ZnO, where it was low, and in GaN, InN, BeO, ZnS and ZnSe, where it was high. Other stackings' energies weren't checked. Cells half as long again moved 14 faults' energies by 1.2 mJ/m² (0.5%) on average, and at most by 9 (2.5%). The effect of strain or of carriers hasn't been checked against measurements.", "fault_energy_mJ_per_m2": {"r2SCAN": 17.8, "HSE06": 14.2, "PBEsol": 16.5, "LDA": 14.6}, "agreement": "The methods agree on the sign. They span 3.6, or 23% of their mean size.", "at_the_fault_r2SCAN": {"energy_for_each_cell_of_the_plane_meV": 15.5, "area_of_that_cell_ang2": 13.91, "on_the_coarser_mesh_mJ_per_m2": 18.7, "expansion_along_the_normal_ang": -0.004, "layers_by_cubic_or_hexagonal_stacking": "ccccchcccccccccchccccc", "nearest_inequivalent_atoms": [{"element": "As", "height_ang": -5.32, "stacking": "cubic", "neighbours_ang": "4 Ga at 2.454", "bader_charge_e": -0.78}, {"element": "Ga", "height_ang": -4.5, "stacking": "cubic", "neighbours_ang": "1 As at 2.448, 3 As at 2.455", "bader_charge_e": 0.74}, {"element": "As", "height_ang": -2.05, "stacking": "cubic", "neighbours_ang": "1 Ga at 2.448, 3 Ga at 2.455", "bader_charge_e": -0.79}, {"element": "Ga", "height_ang": -1.23, "stacking": "hexagonal", "neighbours_ang": "3 As at 2.455, 1 As at 2.463", "bader_charge_e": 0.74}, {"element": "As", "height_ang": 1.23, "stacking": "hexagonal", "neighbours_ang": "3 Ga at 2.453, 1 Ga at 2.463", "bader_charge_e": -0.79}, {"element": "Ga", "height_ang": 2.05, "stacking": "cubic", "neighbours_ang": "4 As at 2.453", "bader_charge_e": 0.74}, {"element": "As", "height_ang": 4.5, "stacking": "cubic", "neighbours_ang": "4 Ga at 2.454", "bader_charge_e": -0.78}, {"element": "Ga", "height_ang": 5.32, "stacking": "cubic", "neighbours_ang": "4 As at 2.454", "bader_charge_e": 0.74}]}, "perfect_crystal_r2SCAN": {"space_group": "F-43m (216)", "unstrained_cell_to_which_the_indices_refer": {"a_ang": 5.668, "b_ang": 5.668, "c_ang": 5.668, "alpha": 90.0, "beta": 90.0, "gamma": 90.0}, "bulk_modulus_at_fixed_shape_and_sites_GPa": 72, "unstrained_gap_eV": 0.96, "atoms": [{"element": "As", "neighbours_ang": "4 Ga at 2.454", "bader_charge_e": -0.78}, {"element": "Ga", "neighbours_ang": "4 As at 2.454", "bader_charge_e": 0.74}]}, "structure_r2SCAN": {"space_group": "P6_3mc (186)", "cell_ang": [[4.008, 0.0, 0.0], [2.004, 3.471, 0.0], [0.0, 0.0, 71.986]], "atoms_ang": ["Ga 0.000 0.000 0.004", "As 0.000 0.000 2.458", "Ga 4.008 2.314 3.277", "As 4.008 2.314 5.730", "Ga 2.004 1.157 6.550", "As 2.004 1.157 9.003", "Ga 0.000 0.000 9.822", "As 0.000 0.000 12.274", "Ga 4.008 2.314 13.092", "As 4.008 2.314 15.541", "Ga 2.004 1.157 16.360", "As 2.004 1.157 18.823", "Ga 4.008 2.314 19.638", "As 4.008 2.314 22.092", "Ga 0.000 0.000 22.909", "As 0.000 0.000 25.363", "Ga 2.004 1.157 26.180", "As 2.004 1.157 28.634", "Ga 4.008 2.314 29.452", "As 4.008 2.314 31.906", "Ga 0.000 0.000 32.724", "As 0.000 0.000 35.178", "Ga 2.004 1.157 35.997", "As 2.004 1.157 38.451", "Ga 4.008 2.314 39.270", "As 4.008 2.314 41.723", "Ga 0.000 0.000 42.543", "As 0.000 0.000 44.996", "Ga 2.004 1.157 45.815", "As 2.004 1.157 48.267", "Ga 4.008 2.314 49.085", "As 4.008 2.314 51.534", "Ga 0.000 0.000 52.353", "As 0.000 0.000 54.816", "Ga 4.008 2.314 55.631", "As 4.008 2.314 58.085", "Ga 2.004 1.157 58.902", "As 2.004 1.157 61.355", "Ga 0.000 0.000 62.173", "As 0.000 0.000 64.627", "Ga 4.008 2.314 65.445", "As 4.008 2.314 67.899", "Ga 2.004 1.157 68.717", "As 2.004 1.157 71.171"]}, "notes_on_the_results": {"doubts": ["In HSE06 the DFT code warned of excitonic_instability. That is a numerical caution on a cell with little or no gap, and not a finding."]}, "run_times": ["r²SCAN relaxation of the perfect crystal, in the DFT code (2 atoms): 9 s on 8 vCPUs (AMD EPYC).", "r²SCAN relaxation of a fault, with single points of it and of the perfect crystal, in the DFT code (44 atoms): 801 s on 16 vCPUs (AMD EPYC).", "HSE06 single points on r²SCAN's structures, in the DFT code (44 atoms): 941 s on 32 vCPUs (AMD EPYC).", "PBEsol search for the perfect crystal's volume, in the DFT code (2 atoms): 3 s on 8 vCPUs (AMD EPYC).", "PBEsol single points on r²SCAN's structures, in the DFT code (44 atoms): 183 s on 32 vCPUs (AMD EPYC).", "LDA search for the perfect crystal's volume, in the DFT code (2 atoms): 4 s on 8 vCPUs (AMD EPYC).", "LDA single points on r²SCAN's structures, in the DFT code (44 atoms): 180 s on 32 vCPUs (AMD EPYC)."]}